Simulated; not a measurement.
{"formula": "CoZn6", "space_group": "Cmmm", "property": "altermagnetism and spin splitting", "method": {"name": "r²SCAN", "program": "dft", "known_error": "Its classing of a given order agreed with a second analysis for all 137 antiferromagnets in our tests, so it is as sure as the calculated order and structure."}, "notes": ["The remaining notes are on the crystal's structure and ground state.", "r²SCAN puts the magnetic metals Cr, Fe and Co too low in energy beside many of their compounds, so one that has been made can seem unstable, most of all where that element is among its competing phases.", "r²SCAN can give a metal moments that are too large, or that the real one lacks, and can choose the wrong order."], "caution": "The crystal's structure or ground state is in some doubt; see the notes after the results.", "values": {"is_altermagnet": false, "largest_spin_moment_within_a_sphere_μB": 1.17}, "structure": {"cell": {"a": 6.53, "b": 7.693, "c": 3.938}, "sites": [["Co", "2a", 0, 0, 0], ["Zn", "4e", 0.25, 0.25, 0], ["Zn", "4h", 0.3049, 0, 0.5], ["Zn", "4j", 0, 0.2039, 0.5]], "relaxed_in": "r²SCAN", "starting_structure": "a calculated one from the Alexandria database"}, "ground_state": {"method": "r²SCAN", "program": "dft", "energy_above_hull_meV_per_atom": 53, "magnetic_order": "antiferromagnetic"}, "notes_on_the_results": {"notes": ["In the calculated order, spins are opposed in all of the Co–Co pairs at 3.94 Å and in half at 5.05 Å. The real crystal's pattern can be another.", "It isn't an altermagnet, since a translation takes one spin's atoms to the other's, which makes the two spins' bands the same at every k-point. None of the orders that were searched is one.", "The remaining notes are on the crystal's structure and ground state.", "The crystal's relaxation moved far from the starting structure.", "The crystal's relaxation began in space group Cmcm with 14 atoms in the primitive cell, and ended within 0.03 Å of the higher symmetry of space group Cmmm."]}}